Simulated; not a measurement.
{"formula": "Ba4YCo3O12", "space_group": "Cm", "property": "band gap and magnetic moments under pressure", "method": {"name": "r²SCAN+U (U = 2.3 eV on Co), from cells of slightly less and more volume with the shape and atoms relaxed, at 0 K", "program": "dft", "known_error": "In our tests of r²SCAN on nine mostly stiff crystals without moments, the gap's dE/d ln V was on average 1.0 eV from the measured one and its dE/dP 7 meV per GPa, though a soft crystal's error per GPa can be many times that, and those tests say nothing of a magnet's slopes."}, "notes": ["The remaining notes are on the crystal's structure and ground state.", "In our tests on oxides, the gap in r²SCAN with a U missed measured ones by 0.5 eV on average, and was about as often too wide as too narrow.", "r²SCAN+U can choose the wrong magnetic order, or give one to a crystal that really has none.", "With a U, an order of the d orbitals can distort a crystal far more than it really does."], "values": {"gap_slope_with_pressure_meV_per_GPa": -19.2, "gap_slope_with_log_volume_eV": 2.3, "least_direct_gap_slope_with_log_volume_eV": 2.05, "log_moment_slope_with_log_volume": 0.92, "hydrostatic_bulk_modulus_GPa": 119}, "structure": {"cell": {"a": 9.969, "b": 5.758, "c": 10.035, "beta": 109.79}, "sites": [["Ba", "2a", 0, 0, 0], ["Ba", "2a", 0.1554, 0, 0.4587], ["Ba", "2a", 0.4137, 0, 0.2347], ["Ba", "2a", 0.5704, 0, 0.7125], ["Y", "2a", 0.2857, 0, 0.8535], ["Co", "2a", 0.6985, 0, 0.0882], ["Co", "2a", 0.7864, 0, 0.349], ["Co", "2a", 0.8696, 0, 0.6114], ["O", "2a", 0.054, 0, 0.7123], ["O", "2a", 0.5067, 0, 0.9852], ["O", "2a", 0.6845, 0, 0.4791], ["O", "2a", 0.8906, 0, 0.2228], ["O", "4b", 0.1727, 0.2833, 0.2257], ["O", "4b", 0.2375, 0.2678, 0.9823], ["O", "4b", 0.3258, 0.2677, 0.7125], ["O", "4b", 0.3982, 0.2831, 0.4755]], "relaxed_in": "r²SCAN+U (U = 2.3 eV on Co)", "starting_structure": "a guess, made by putting other elements into another crystal's structure, and relaxing or resizing it with learned potentials"}, "ground_state": {"method": "r²SCAN+U", "program": "dft", "energy_above_hull_meV_per_atom": 19, "band_gap_eV": 0.4, "magnetic_order": "ferromagnetic"}, "notes_on_the_results": {"notes": ["With 2% less and more volume (steps of 0.02 in ln V), and the shape and atoms relaxed, in the same magnetic order, the pressure changes by +2.50 and −2.27 GPa, which is a bulk modulus of 119 GPa. Each 1% of volume changes a by 0.35%, b by 0.36% and c by 0.31%, and the angles too.", "The r²SCAN+U gap changes by −45 meV when squeezed and by +47 meV when stretched, so dE/d ln V is 2.30 eV and dE/dP is −19.2 meV per GPa.", "The least direct gap changes by −39 meV when squeezed and by +42 meV when stretched, so its dE/d ln V is 2.05 eV and its dE/dP is −17.1 meV per GPa.", "The integral of the spin density's size, which is 0.25 μB per atom, changes by −1.73% when squeezed and by +1.94% when stretched, so d ln m/d ln V is 0.92. The net moment doesn't change.", "The remaining notes are on the crystal's structure and ground state.", "The crystal's relaxation began in space group C2/m with 20 atoms in the primitive cell, and didn't keep that symmetry."]}, "run_times": {"this_property": ["r²SCAN+U relaxation in a fixed cell, 9 runs (40 atoms, 80 k-points, spin-polarised): from 8.2 min (5 steps) to 14 min (8 steps) on 16 vCPUs (AMD EPYC), summing to 1.7 h.", "r²SCAN+U single point, 3 runs (20 atoms, 168 k-points, spin-polarised): 70 to 78 s each on 16 vCPUs (AMD EPYC), summing to 3.7 min.", "r²SCAN+U single point with band energies, 3 runs (20 atoms, 168 k-points, spin-polarised): from 93 s to 2.0 min (both of those: bands at 96 k-points) on 16 vCPUs (AMD EPYC), summing to 5.3 min.", "Together these used 29 vCPU-hours."]}}